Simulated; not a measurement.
{"formula": "Cu2GeSe3", "space_group": "Imm2", "property": "pair of antisites", "of": {"defect": "Cu and Ge on each other's sites", "charge": 0}, "method": {"name": "r²SCAN supercell, relaxed in a fixed cell", "program": "dft", "known_error": "It wasn't checked against measurement; in seven tests a larger cell changed it by up to 0.34 eV, and may change it by more where the two atoms aren't neighbours or leave their sites."}, "notes": ["Two nearby atoms of unlike elements, from among Cu and Ge, were exchanged in a supercell of 48 atoms that repeats every 9.7 Å, and all atoms were relaxed in the fixed cell.", "The remaining notes are on the crystal's structure and ground state.", "r²SCAN puts Cu's and Ag's filled d levels too high, so such a compound's gap is typically 0.6 to 1.1 eV too narrow, and can close."], "structure": {"cell": {"a": 3.986, "b": 11.727, "c": 5.537}, "sites": [["Cu", "4d", 0, 0.3327, 0], ["Ge", "2a", 0, 0, 0.0293], ["Se", "2b", 0, 0.5, 0.255], ["Se", "4d", 0, 0.1699, 0.2629]], "relaxed_in": "r²SCAN", "starting_structure": "a calculated one from the Materials Project"}, "values": {"energy_to_exchange_two_nearby_atoms_eV": 1.17}, "ground_state": {"method": "r²SCAN", "program": "dft", "energy_above_hull_meV_per_atom": 12, "magnetic_order": "none"}, "notes_on_the_results": {"notes": ["The cheapest pair is Cu–Ge (3.82 Å), whose exchange takes 1.17 eV.", "The mean distance to the atoms that were nearest to each site goes from 2.40 to 2.48 Å with Ge on Cu's site (4 Se, which end at 2.37 to 2.54 Å) and from 2.44 to 2.39 Å with Cu on Ge's site (4 Se).", "A learned potential (PET-OMat) gave DFT its first guesses, and found no other low minimum by pushing the atoms around this pair, leaving aside any in which it goes back. Also relaxed: Cu–Ge (3.91 Å), 0.05 eV higher; Cu–Ge (4.05 Å), 0.36 eV higher. Part of that comparison is only on the relaxation's coarser k-points."]}, "run_times": {"this_property": ["The learned potential PET-OMat, relaxations of a supercell with an antisite pair (48 atoms, 3 defect positions): 20 s on 16 vCPUs (Intel Xeon).", "r²SCAN relaxation in a fixed cell, 4 runs (48 atoms, 16 k-points, 5 steps): 55 s to 1.8 min each on 16 vCPUs (AMD EPYC), summing to 5.4 min.", "r²SCAN single point, 9 runs: from 34 s (6 atoms, 1,152 k-points) to 4.9 min (48 atoms, 144 k-points) on 16 vCPUs (AMD EPYC), summing to 19 min.", "r²SCAN single point (6 atoms, 128 k-points): 10 s on 4 vCPUs (AMD EPYC).", "Together these used 6.7 vCPU-hours.", "Its runs, timed or not, include those on the perfect crystal."]}}